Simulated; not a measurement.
{"formula": "MnNi6Ge", "space_group": "P4/mmm", "property": "relaxed structure and formation energy", "method": {"name": "r²SCAN", "program": "dft", "known_error": "On magnetic metals in our tests, it missed measured formation enthalpies by 0.08 eV per atom and volumes by 2% on average. Its competing phases and elements may have used one too. Put on one zero, their energies agreed within 0.13 meV per atom in nine of ten, but about one magnetic run in fifty ended in another state."}, "notes": ["A learned potential took the relaxation's first steps, and DFT finished it. No distortion of lower symmetry was looked for, except any that an order of spins or orbitals brings, so the crystal may be unstable against one.", "The hull is built from a list of measured and predicted phases of these elements, in the same method. Most of those were relaxed by a learned potential and then loosely by DFT, which in a few left the potential's cell as it was.", "In our tests the cohesive energies of 22 transition metals missed by 0.4 eV per atom on average, and a compound carries its elements' errors in proportion.", "The states at the Fermi level are averaged over about 0.1 eV.", "A label such as Ni1 counts that element's sites, in the structure's order.", "The formation energy is relative to antiferromagnetic δ-Mn (lower in r²SCAN than its usual form), ferromagnetic fcc Ni and diamond Ge.", "Our list of phases has no other structure of this formula, so none was compared.", "r²SCAN can give a metal moments that are too large, or that the real one lacks, and can choose the wrong order."], "values": {"formation_energy_eV_per_atom": -0.205, "energy_above_hull_meV_per_atom": 18, "cohesive_energy_eV_per_atom": 4.58, "band_gap_eV": 0.0, "states_at_fermi_level_per_eV_per_atom": 0.55, "unenhanced_sommerfeld_coefficient_mJ_per_K2_per_mol_of_atoms": 1.29, "density_g_per_cm3": 8.95, "volume_Å3_per_atom": 11.12, "magnetic_order": "ferromagnetic", "kind_of_order_is_decided_in_this_method": true, "net_moment_μB_per_formula_unit": 6.47, "dimensions_of_bonding": 3, "is_polar": false, "nearest_neighbours_Å": {"Mn–Ni": 2.5, "Ni–Ge": 2.5, "Ni–Ni": 2.5}, "neighbours": {"Mn": "12 Ni (4 at 2.50 and 8 at 2.51 Å) [cuboctahedron]", "Ni1": "2 Mn at 2.50 Å, 2 Ge at 2.50 Å and 8 Ni at 2.51 Å [cuboctahedron]", "Ni2": "8 Ni (2 at 2.50 and 6 at 2.51 Å), 2 Ge at 2.50 Å and 2 Mn at 2.51 Å [cuboctahedron]", "Ge": "12 Ni at 2.50 Å [cuboctahedron]"}, "shortest_distances_of_other_pairs_Å": {"Mn–Ge": 3.54, "Mn–Mn": 3.55, "Ge–Ge": 3.55}, "lowest_mixture_of_other_formulas": [{"formula": "Ni3Ge", "space_group": "Pm-3m", "share_of_atoms": 0.5, "formation_energy_eV_per_atom": -0.244, "structure_is_from": "the Materials Project"}, {"formula": "MnNi3", "space_group": "Pm-3m", "share_of_atoms": 0.5, "formation_energy_eV_per_atom": -0.203, "structure_is_from": "the Materials Project"}], "energy_above_that_mixture_meV_per_atom": 18}, "structure": {"cell": {"a": 5.009, "c": 3.548}, "sites": [["Mn", "1a", 0, 0, 0], ["Ni", "2f", 0, 0.5, 0], ["Ni", "4k", 0.2505, 0.2505, 0.5], ["Ge", "1c", 0.5, 0.5, 0]], "relaxed_in": "r²SCAN", "before_relaxation": {"source": "a calculated one from the Alexandria database", "space_group": "P4/mmm", "cell": {"a": 5.052, "c": 3.57}, "sites": [["Mn", "1a", 0, 0, 0], ["Ni", "2f", 0, 0.5, 0], ["Ni", "4k", 0.2493, 0.2493, 0.5], ["Ge", "1c", 0.5, 0.5, 0]]}}, "notes_on_the_results": {"notes": ["The relaxed crystal is itself among the listed phases, one from Alexandria."]}, "run_times": {"relaxation_and_ground_state": ["The learned potential PET-OMat, first guess at the structure, which DFT may not use (8 atoms): 9 s on 4 vCPUs (AMD EPYC).", "r²SCAN single point, 8 runs (spin-polarised): from 6 s (8 atoms, 175 k-points) to 4.1 min (32 atoms, 128 k-points, light settings) on 4 vCPUs, summing to 7.3 min.", "r²SCAN single point, 3 runs (spin-polarised, light settings): from 14 s (16 atoms, 256 k-points) to 32 s (32 atoms, 128 k-points) on 16 vCPUs (AMD EPYC), summing to 61 s.", "r²SCAN relaxation (8 atoms, 432 k-points, spin-polarised, 5 steps): 25 s on 4 vCPUs (Intel Xeon 6975P-C).", "r²SCAN relaxation (16 atoms, 512 k-points, spin-polarised, 4 steps): 5 s on one H100 GPU.", "r²SCAN single point, 2 runs (spin-polarised, light settings): 37 s (16 atoms, 252 k-points) and 2.2 min (8 atoms, 504 k-points) on 4 vCPUs.", "r²SCAN single point with band energies (8 atoms, 980 k-points, bands at 249 k-points, spin-polarised): 29 s on 4 vCPUs (Intel Xeon 6975P-C).", "Together these used 61 vCPU-minutes and 5 s of an H100."]}}